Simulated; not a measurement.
{"formula": "Ho2S3", "space_group": "Pnma", "property": "lattice thermal conductivity", "of": {"temperature_K": 600}, "method": {"name": "the phonons' Boltzmann equation with three-phonon, four-phonon and isotope scattering, and wave-like tunnelling between branches, on forces from r²SCAN", "program": "Our DFT code, phono3py 4.13 and FourPhonon 1.3, with our own scripts for the force constants", "known_error": "In our test of r²SCAN near 300 K on 7 crystals with such strongly damped phonons, it was typically a factor of 1.4 from the measured value, and mostly too low."}, "notes": ["The conductivity is a mean over directions, for the perfect lattice as it is at 0 K, whether or not that survives to this temperature.", "The force constants were fitted to the forces in 70 randomly displaced supercells, with Born charges found by perturbation theory in our DFT code with r²SCAN.", "The strongest bonds set the cubic forces' share, which says little of a loosely held atom.", "The carriers' medians are weighted by the heat that each mode carries, and that of the free path needn't be the product of the other two. These medians follow whichever modes still carry the heat, so more scattering can raise them.", "Branches are counted from the lowest at each wavevector.", "The phonons' mesh has 325 wavevectors, and a listed mode's share of the heat is that of all its equivalent wavevectors together. The modes nearest Γ also stand for the longer waves that the mesh misses, so their shares, and those of the lowest frequencies, depend on the mesh.", "Tunnelling between branches is in the conductivity, and is left out of the shares of the heat and of the medians.", "The 4f levels of Ho, which scatter phonons and hold heat in a real crystal, are left out.", "An element's sites are numbered in the order in which the structure lists them.", "Wavevectors q are in the reciprocal axes of the conventional cell.", "Our tests of these vibrations against measurement had no crystal with a partly filled 4f shell in the core.", "The remaining notes are on the crystal's structure and ground state.", "A real form can lie above another if it is made at high pressure or temperature. DFT can also misrank two forms, as r²SCAN puts rutile above anatase, and hcp Co above bcc.", "Ho is calculated as trivalent, with its 4f electrons held in the core, so their moment and levels are left out. Its PAW file is pslibrary's, regenerated with an added f projector that was set by agreement with VASP."], "caution": "Some of these results are doubtful; see the notes after them.", "structure": {"cell": {"a": 10.563, "b": 3.839, "c": 10.436}, "sites": [["Ho", "4c", 0.0103, 0.25, 0.1867], ["Ho", "4c", 0.1918, 0.25, 0.5039], ["S", "4c", 0.119, 0.25, 0.9443], ["S", "4c", 0.273, 0.25, 0.1949], ["S", "4c", 0.4539, 0.25, 0.873]], "relaxed_in": "r²SCAN", "starting_structure": "a calculated one from the Materials Project"}, "values": {"conductivity_W_per_m_K": 1.8, "conductivity_by_axis_W_per_m_K": {"a": 1.5, "b": 2.2, "c": 1.6}, "isotopically_pure_conductivity_W_per_m_K": 1.8, "conductivity_in_100_nm_grains_W_per_m_K": 1.5, "conductivity_by_axis_within_one_100_nm_grain_W_per_m_K": {"a": 1.3, "b": 1.8, "c": 1.2}, "frequency_below_which_heat_is_carried_in_100_nm_grains_cm-1": {"50%": 62, "90%": 129}, "percent_of_heat_by_the_lowest_three_branches_in_100_nm_grains": 45, "lattice_thermal_diffusivity_mm2_per_s": 0.92, "isochoric_heat_capacity_MJ_per_m3_K": 1.92, "heat_carriers": {"median_free_path_nm": 12, "median_speed_km_per_s": 2.3, "median_lifetime_ps": 5.1, "percent_of_heat_capacity_that_carries_half_the_heat": 1.2}, "frequency_below_which_heat_is_carried_cm-1": {"50%": 51, "90%": 120}, "percent_of_heat_by_frequency_cm-1": {"0 to 40": 37, "40 to 60": 19, "60 to 80": 17, "80 to 100": 10, "100 to 120": 7, "120 to 140": 4, "140 to 160": 2, "over 160": 4}, "percent_of_heat_by_branch": {"1": 18, "2": 16, "3": 20, "4": 3, "5": 6, "6": 6, "7 to 60": 33}, "modes_that_carry_the_most_heat": [{"branch": 3, "at": "q = (0, 1/13, 0)", "equivalent_wavevectors": 2, "frequency_cm-1": 34, "speed_km_per_s": 4.9, "lifetime_ps": 23, "percent_of_heat": 4.4}, {"branch": 3, "at": "q = (0, 0, 1/5)", "equivalent_wavevectors": 2, "frequency_cm-1": 26, "speed_km_per_s": 4.0, "lifetime_ps": 32, "percent_of_heat": 3.8}, {"branch": 3, "at": "q = (1/5, 1/13, 0)", "equivalent_wavevectors": 4, "frequency_cm-1": 43, "speed_km_per_s": 4.5, "lifetime_ps": 8.1, "percent_of_heat": 2.2}, {"branch": 3, "at": "q = (0, 1/13, 1/5)", "equivalent_wavevectors": 4, "frequency_cm-1": 44, "speed_km_per_s": 4.6, "lifetime_ps": 7.7, "percent_of_heat": 2.1}, {"branch": 1, "at": "q = (0, 1/13, 1/5)", "equivalent_wavevectors": 4, "frequency_cm-1": 23, "speed_km_per_s": 2.4, "lifetime_ps": 27, "percent_of_heat": 2.1}, {"branch": 3, "at": "q = (1/5, 0, 0)", "equivalent_wavevectors": 2, "frequency_cm-1": 31, "speed_km_per_s": 4.8, "lifetime_ps": 12, "percent_of_heat": 2.1}, {"branch": 1, "at": "q = (1/5, 1/13, 1/5)", "equivalent_wavevectors": 8, "frequency_cm-1": 26, "speed_km_per_s": 2.3, "lifetime_ps": 14, "percent_of_heat": 1.7}, {"branch": 2, "at": "q = (1/5, 1/13, 1/5)", "equivalent_wavevectors": 8, "frequency_cm-1": 32, "speed_km_per_s": 2.7, "lifetime_ps": 9.7, "percent_of_heat": 1.6}], "heat_capacity_weighted_anharmonic_linewidth_percent_of_frequency": 4.0, "cubic_forces_at_classical_thermal_displacements_percent_of_harmonic": 21, "four_phonon_percent_of_heat_carrying_phonons_scattering": 10, "tunnelling_percent_of_conductivity": 15}, "ground_state": {"method": "r²SCAN", "program": "our DFT code", "energy_above_hull_meV_per_atom": 14, "magnetic_order_without_4f_moments": "none"}, "notes_on_the_results": {"notes": ["The conductivity would be 10% higher without four-phonon scattering, and unchanged in the relaxation-time approximation.", "Our own correction for the longest sound waves, which phono3py's mesh samples poorly, gives 12% of the conductivity.", "The grains' walls are taken to scatter every phonon. The conductivity in grains includes 0.27 W/(m K) of tunnelling, which was calculated again with the walls' scattering added to the modes' widths. The values by axis within one grain include tunnelling.", "Tunnelling isn't calculated again for the mean values without four-phonon scattering and with one isotope of each element, but is held at 0.27 W/(m K).", "By the fitted force constants, the lowest optical mode at Γ is 48 cm⁻¹, with 89% of its kinetic energy on Ho (69% on Ho2 and 20% on Ho1) and 11% on S; and the lowest mode of the waves that double the cell, at q = (1/2, 0, 0), is 38 cm⁻¹, moving the atoms mostly along c, with 82% of its kinetic energy on Ho (48% on Ho2 and 34% on Ho1) and 18% on S. Under 40 cm⁻¹ the fit can be off by tens of cm⁻¹, and can hide a weak instability. A mode can be low because its atoms are heavy, so these shares needn't show which atom is held most loosely.", "At 600 K its phonons are strongly damped. Heat then also shifts their frequencies, which is left out, and can change the value by a third or more.", "A separate calculation of its harmonic spectrum, by frozen waves, found no imaginary mode at its own wavevectors.", "The remaining notes are on the crystal's structure and ground state.", "The crystal lies 14 meV per atom above another structure of this formula, one built by analogy with a form of Tm₂S₃, in space group Ia-3.", "At its size, the gap in r²SCAN is typically 20 to 40% too narrow, by our tests, and can be under half the real one."]}, "run_times": {"this_property": ["Drawing of randomly displaced supercells: 2 s on 4 vCPUs (AMD EPYC).", "Our DFT code, r²SCAN single point, 74 runs: from 11 s (60 atoms, 2×2×2 k-mesh) to 94 s (100 atoms, 18 k-points) on 16 vCPUs, summing to 31 min.", "Our DFT code, r²SCAN DFPT permittivity and Born charges with their ground state (20 atoms, 72 k-points, 504-point k-mesh for the field's response in a reduced basis): 5.0 min on 16 vCPUs (AMD EPYC).", "phono3py and FourPhonon, phonon Boltzmann transport with three-phonon scattering and randomly sampled four-phonon processes, after a fit of force constants to given forces (20 atoms, 325 three-phonon q-points): 3.7 min on 16 vCPUs (AMD EPYC).", "Together these used 11 vCPU-hours."]}}